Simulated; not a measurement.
{"formula": "Y2Se", "space_group": "P-3m1", "property": "electric field gradients and quadrupole couplings", "method": {"name": "r²SCAN+rVV10", "program": "dft", "known_error": "In our tests on 74 crystals, none a known magnet or with a U, 83 quadrupole couplings lay typically 10% from the measured ones, but small ones can be far off, and in four salts with nearly degenerate d orbitals Fe's Mössbauer splittings were mostly 1.6 to 3 times too large."}, "notes": ["The gradients are for atoms at rest. Vzz is the tensor's principal value of largest size.", "The gradients are those of the magnetic state, whose order, uneven filling of the orbitals or slight distortion can give a site a gradient or an asymmetry that the structure's symmetry forbids. Where it makes a site's atoms differ, the largest is given.", "The remaining notes are on the crystal's structure and ground state.", "r²SCAN+rVV10 can give a metal moments that are too large, or that the real one lacks, and can choose the wrong order."], "caution": "Some of these results are doubtful; see the notes after them.", "values": {"sites": {"Y": {"Vzz_1e21_V_per_m2": -1.45, "asymmetry": 0.0}, "Se": {"Vzz_1e21_V_per_m2": 2.02, "asymmetry": 0.0, "Vzz_axis": "along c"}}}, "structure": {"cell": {"a": 3.847, "c": 6.484}, "sites": [["Y", "2d", "1/3", "2/3", 0.2816], ["Se", "1a", 0, 0, 0]], "relaxed_in": "r²SCAN+rVV10", "starting_structure": "a calculated one from the Alexandria database"}, "ground_state": {"method": "r²SCAN+rVV10", "program": "dft", "energy_above_hull_meV_per_atom": 0, "magnetic_order": "antiferromagnetic"}, "notes_on_the_results": {"notes": ["By Löwdin's projections, Se's p orbital along the axis of Vzz holds 1.54 electrons, and the two across it 1.58 each on average. These counts move charge from anions to cations, so they compare only between sites with like neighbours, and to about 0.03 electron. In our tests an imbalance of under 0.2 electron followed the gradient poorly.", "At Y, a coarser mesh of k-points may change the gradient by up to a quarter, or by 0.04 × 10²¹ V/m² where it is small."]}, "run_times": {"this_property": ["r²SCAN+rVV10 single point with electric field gradients, 2 runs (6 atoms, spin-polarised): 24 s (1,445 k-points) and 30 s (3,087 k-points) on 16 vCPUs (AMD EPYC).", "r²SCAN+rVV10 single point (6 atoms, 1,445 k-points, spin-polarised): 24 s on 16 vCPUs (AMD EPYC).", "Together these used 21 vCPU-minutes."]}}